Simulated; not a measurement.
{"material": "amorphous Tm₀.₅Zn₀.₅O₀.₉₁N₀.₂₃ on 4H-SiC", "family": "amorphous insulators on GaN and silicon carbide", "design": {"channel": "4H-SiC", "host": "Tm", "guest": "Zn", "share": 0.5, "nitrogen": 0.2}, "what": "one cell of amorphous Tm₀.₅Zn₀.₅O₀.₉₁N₀.₂₃", "formula": "Tm27Zn27N13O48", "method": "Quenched from the melt with the learned potential PET-MAD, which also gave the vibrations, and relaxed with its cell in r²SCAN (our DFT code). The gap with vibrations is from one snapshot, so its difference from the gap at rest is noisy. A gap is at Γ. It passes over one filled level for every 20 anions, and up to as many empty ones that are spread over fewer than ten atoms. The optical permittivity is from r²SCAN in VASP.", "check_against_measurements": {"summary": "Barriers for holes were compared with 18 photoemission values from three groups, mostly of simple oxides on GaN. A change of insulator within one group's values was 0.63 eV off, against 1.03 eV for predicting no change, but among the metal oxides alone it was hardly better than predicting no change. Barriers for electrons failed the same check (1.6 eV off, no better than no change), and oxynitrides, the interface's own dipole and the other properties are unchecked.", "properties": {"barrier for holes": {"bar": "missed, with an error in a change of 0.63 eV, where 0.5 was allowed and predicting no change gives 1.03", "least_change_taken_as_resolved": "0.65 eV"}}, "failed": {"barrier for electrons": "an error in a change of 1.63 eV, against a bar of 0.50 and 1.60 for predicting no change"}}, "known_limit": "Against 12 measured cases on GaN and SiC, ten of this method's conduction edges were within about 0.8 eV, as often high as low. MgO's was about 3 eV too low, and that of an oxide of Al and Ti 1.5 eV too high. So a change in the barrier for electrons between insulators was no better than predicting none. Where our DFT code holds a lanthanide's 4f shell in the core, it uses pslibrary's PAW files with an added f projector. That projector was set by agreement with VASP, so a repeat in VASP isn't wholly independent.", "caveats": ["The learned potential treated Tm as Lu. DFT has Tm with its 4f shell in the core, so the edges leave out any 4f levels.", "By our own rule, a cell is partly crystallised if its cations' strongest Bragg peak is over half a perfect crystal's. Glassy ones have 0.15 to 0.4 of it, and some lie between.", "The hybrid's gaps of these glasses can miss those of real films by about 2 eV either way. Silica's is 9.9 eV against a measured 8.9 (Afanas'ev and Stesmans, 2000), and MgO's barriers on GaN are 2.3 eV for holes and 0.1 for electrons, against a measured 1.2 and 2.8 (Supardan and colleagues, 2019)."], "quench_ps": 15.3, "partly_crystallised": false, "density_g_cm3": 7.702, "optical_permittivity_zz": 4.362, "gap_ev": {"r2scan": 2.02, "hse06": 2.898, "dielectric_dependent_pbe0": 3.456, "dielectric_dependent_pbe0_with_vibrations": 3.411}, "cations": {"Tm": {"anions_around": 6.074, "median_bond_angstrom": 2.246}, "Zn": {"anions_around": 3.593, "median_bond_angstrom": 1.988}}, "largest_force_left_ev_angstrom": 0.013, "structure_from_learned_potential": {"lattice_angstrom": [[11.583, 0.0, 0.0], [0.0, 11.583, 0.0], [0.0, 0.0, 11.583]], "sites_fractional": [["N", 0.9512, 0.2055, 0.0032], ["Zn", 0.7189, 0.0963, 0.5207], ["Zn", 0.6165, 0.2695, 0.0352], ["O", 0.0487, 0.3696, 0.3821], ["Zn", 0.2936, 0.6024, 0.2129], ["N", 0.2629, 0.2389, 0.0167], ["Zn", 0.4711, 0.4486, 0.8212], ["Tm", 0.7017, 0.8096, 0.2081], ["O", 0.3332, 0.5444, 0.8033], ["O", 0.0636, 0.3639, 0.7301], ["N", 0.3423, 0.0121, 0.2064], ["O", 0.3881, 0.7468, 0.9208], ["O", 0.9023, 0.5448, 0.4204], ["O", 0.309, 0.6159, 0.5859], ["O", 0.6503, 0.885, 0.9004], ["Zn", 0.017, 0.8331, 0.0725], ["Zn", 0.6855, 0.1315, 0.233], ["O", 0.8463, 0.1968, 0.2254], ["Zn", 0.4009, 0.4104, 0.3179], ["Zn", 0.2616, 0.3636, 0.1266], ["Tm", 0.9261, 0.2074, 0.3916], ["Tm", 0.8449, 0.1065, 0.8752], ["Zn", 0.2739, 0.6521, 0.4308], ["Zn", 0.6665, 0.3585, 0.4445], ["Tm", 0.9301, 0.4146, 0.8422], ["Zn", 0.0767, 0.5317, 0.035], ["Tm", 0.0825, 0.9311, 0.8035], ["Tm", 0.6943, 0.598, 0.6911], ["Tm", 0.667, 0.2899, 0.7724], ["Zn", 0.0508, 0.04, 0.4955], ["N", 0.5453, 0.1714, 0.1375], ["O", 0.5322, 0.6676, 0.6295], ["Zn", 0.9758, 0.6346, 0.7306], ["O", 0.2671, 0.8298, 0.4369], ["N", 0.234, 0.5208, 0.0864], ["Tm", 0.2026, 0.2709, 0.4244], ["O", 0.5824, 0.4395, 0.6825], ["O", 0.4665, 0.2836, 0.812], ["O", 0.8576, 0.2542, 0.7653], ["Zn", 0.6594, 0.5036, 0.0281], ["O", 0.9262, 0.9587, 0.9624], ["Tm", 0.9537, 0.4198, 0.55], ["N", 0.0547, 0.5654, 0.8695], ["O", 0.3941, 0.095, 0.6992], ["Tm", 0.2016, 0.4886, 0.6881], ["N", 0.7291, 0.3665, 0.9661], ["N", 0.3207, 0.2818, 0.2675], ["O", 0.1535, 0.1034, 0.8336], ["Zn", 0.0126, 0.661, 0.4597], ["Tm", 0.469, 0.5196, 0.5308], ["Tm", 0.4417, 0.2535, 0.6137], ["Tm", 0.8611, 0.3313, 0.1036], ["O", 0.6405, 0.158, 0.3867], ["O", 0.8136, 0.3131, 0.4905], ["O", 0.866, 0.7583, 0.0686], ["Zn", 0.1836, 0.024, 0.2489], ["O", 0.9376, 0.7951, 0.7583], ["Tm", 0.8166, 0.8034, 0.9003], ["Tm", 0.8621, 0.8911, 0.606], ["O", 0.1983, 0.7885, 0.7362], ["O", 0.9304, 0.0266, 0.7323], ["Zn", 0.0143, 0.5005, 0.2883], ["Zn", 0.5667, 0.6055, 0.2863], ["N", 0.8794, 0.0291, 0.4611], ["O", 0.0642, 0.5759, 0.5989], ["Tm", 0.3349, 0.9879, 0.5603], ["Tm", 0.5594, 0.0128, 0.7498], ["Zn", 0.3398, 0.5673, 0.9721], ["O", 0.4238, 0.0096, 0.9305], ["O", 0.131, 0.6366, 0.3341], ["O", 0.502, 0.3405, 0.4516], ["O", 0.64, 0.5349, 0.434], ["Zn", 0.1557, 0.8147, 0.574], ["O", 0.6157, 0.1731, 0.6426], ["Tm", 0.3244, 0.8809, 0.0385], ["O", 0.149, 0.8421, 0.966], ["Zn", 0.1111, 0.2, 0.9911], ["O", 0.2994, 0.3752, 0.5806], ["O", 0.7428, 0.9874, 0.1468], ["Zn", 0.1422, 0.796, 0.2784], ["O", 0.1491, 0.9887, 0.6167], ["O", 0.853, 0.4999, 0.7022], ["O", 0.1037, 0.1236, 0.3516], ["Zn", 0.7695, 0.6446, 0.4264], ["N", 0.662, 0.6286, 0.1419], ["Tm", 0.0361, 0.1846, 0.7108], ["O", 0.7548, 0.7336, 0.5745], ["N", 0.4053, 0.5742, 0.3406], ["Tm", 0.5842, 0.8245, 0.5326], ["O", 0.4751, 0.9699, 0.4336], ["Tm", 0.4129, 0.8579, 0.2972], ["O", 0.5197, 0.8517, 0.1138], ["O", 0.6847, 0.9524, 0.623], ["O", 0.7049, 0.6582, 0.8628], ["O", 0.2863, 0.7708, 0.1854], ["O", 0.5802, 0.7782, 0.347], ["Tm", 0.3766, 0.7215, 0.728], ["Tm", 0.5622, 0.7204, 0.9757], ["Zn", 0.9244, 0.899, 0.3538], ["Tm", 0.459, 0.1448, 0.3437], ["O", 0.0468, 0.2238, 0.542], ["Tm", 0.5828, 0.0107, 0.0294], ["O", 0.6613, 0.1231, 0.8822], ["N", 0.9495, 0.4917, 0.1346], ["Zn", 0.8345, 0.6087, 0.1402], ["O", 0.5082, 0.5361, 0.9603], ["O", 0.3396, 0.1556, 0.4845], ["Zn", 0.3625, 0.1634, 0.1295], ["Zn", 0.1484, 0.698, 0.879], ["Tm", 0.3344, 0.1557, 0.8657], ["O", 0.4528, 0.8788, 0.661], ["N", 0.0413, 0.9201, 0.2187], ["Tm", 0.919, 0.0471, 0.1314], ["O", 0.8314, 0.7641, 0.3225], ["O", 0.0065, 0.8199, 0.4992]]}, "structure_after_r2scan": {"lattice_angstrom": [[11.411, -0.099, 0.2], [-0.099, 11.832, 0.057], [0.2, 0.057, 11.623]], "sites_fractional": [["N", 0.9473, 0.2077, 0.9943], ["Zn", 0.7195, 0.093, 0.5183], ["Zn", 0.6211, 0.2619, 0.0264], ["O", 0.0508, 0.3711, 0.3891], ["Zn", 0.291, 0.5979, 0.2164], ["N", 0.2638, 0.235, 0.0204], ["Zn", 0.4671, 0.4452, 0.8216], ["Tm", 0.7054, 0.8084, 0.2021], ["O", 0.3342, 0.5441, 0.802], ["O", 0.0555, 0.3656, 0.7228], ["N", 0.3458, 0.0066, 0.198], ["O", 0.3858, 0.7364, 0.9225], ["O", 0.9009, 0.5456, 0.4274], ["O", 0.3047, 0.6163, 0.5885], ["O", 0.6934, 0.9426, 0.8838], ["Zn", 0.0109, 0.8341, 0.0705], ["Zn", 0.6936, 0.1285, 0.229], ["O", 0.857, 0.193, 0.2259], ["Zn", 0.4083, 0.4091, 0.3154], ["Zn", 0.2631, 0.36, 0.128], ["Tm", 0.9264, 0.2069, 0.3949], ["Tm", 0.829, 0.0951, 0.8762], ["Zn", 0.2733, 0.6554, 0.4335], ["Zn", 0.6717, 0.3712, 0.4517], ["Tm", 0.9218, 0.4099, 0.8462], ["Zn", 0.075, 0.5301, 0.0354], ["Tm", 0.0838, 0.9344, 0.8048], ["Tm", 0.6877, 0.6055, 0.6902], ["Tm", 0.6678, 0.2949, 0.7658], ["Zn", 0.0563, 0.0435, 0.4945], ["N", 0.5522, 0.1673, 0.1413], ["O", 0.528, 0.6684, 0.6213], ["Zn", 0.971, 0.632, 0.7362], ["O", 0.2792, 0.8268, 0.4469], ["N", 0.2313, 0.5153, 0.0922], ["Tm", 0.2056, 0.2702, 0.4251], ["O", 0.5793, 0.4435, 0.6791], ["O", 0.4562, 0.2859, 0.8041], ["O", 0.853, 0.2488, 0.7683], ["Zn", 0.6535, 0.4901, 0.0441], ["O", 0.9384, 0.9594, 0.9627], ["Tm", 0.9528, 0.4207, 0.5546], ["N", 0.0546, 0.5616, 0.8693], ["O", 0.396, 0.094, 0.6988], ["Tm", 0.199, 0.4903, 0.6902], ["N", 0.7347, 0.3729, 0.9659], ["N", 0.3285, 0.2816, 0.2663], ["O", 0.1547, 0.1049, 0.831], ["Zn", 0.0117, 0.6614, 0.4659], ["Tm", 0.4621, 0.5178, 0.5314], ["Tm", 0.4399, 0.254, 0.6129], ["Tm", 0.8607, 0.3287, 0.1067], ["O", 0.6514, 0.1556, 0.3842], ["O", 0.8135, 0.3146, 0.496], ["O", 0.858, 0.755, 0.067], ["Zn", 0.1849, 0.0217, 0.2459], ["O", 0.9403, 0.7931, 0.7591], ["Tm", 0.8173, 0.8135, 0.8991], ["Tm", 0.864, 0.8928, 0.6082], ["O", 0.1979, 0.7905, 0.7358], ["O", 0.9287, 0.0242, 0.7356], ["Zn", 0.0118, 0.4988, 0.2941], ["Zn", 0.5628, 0.6077, 0.292], ["N", 0.8847, 0.028, 0.4619], ["O", 0.0605, 0.5764, 0.6025], ["Tm", 0.3382, 0.9884, 0.5623], ["Tm", 0.5628, 0.0169, 0.747], ["Zn", 0.3294, 0.5633, 0.9678], ["O", 0.428, 0.0018, 0.9258], ["O", 0.1301, 0.6392, 0.3353], ["O", 0.5076, 0.3387, 0.4488], ["O", 0.6404, 0.5382, 0.4351], ["Zn", 0.1536, 0.8152, 0.5748], ["O", 0.6181, 0.1744, 0.6432], ["Tm", 0.3256, 0.8736, 0.0365], ["O", 0.1496, 0.8388, 0.9645], ["Zn", 0.1101, 0.2035, 0.9897], ["O", 0.3023, 0.3792, 0.5799], ["O", 0.7486, 0.9874, 0.1419], ["Zn", 0.134, 0.7872, 0.2637], ["O", 0.1479, 0.984, 0.6149], ["O", 0.8427, 0.5001, 0.7111], ["O", 0.1065, 0.1268, 0.3447], ["Zn", 0.7714, 0.6487, 0.4258], ["N", 0.6575, 0.6223, 0.1443], ["Tm", 0.0322, 0.1858, 0.7146], ["O", 0.7542, 0.7375, 0.5736], ["N", 0.3995, 0.5676, 0.344], ["Tm", 0.5843, 0.8258, 0.5287], ["O", 0.4782, 0.9742, 0.4296], ["Tm", 0.4105, 0.8611, 0.3003], ["O", 0.5308, 0.8459, 0.1014], ["O", 0.6847, 0.9535, 0.6153], ["O", 0.6841, 0.6901, 0.8532], ["O", 0.2905, 0.7658, 0.1873], ["O", 0.5753, 0.7771, 0.3435], ["Tm", 0.3757, 0.722, 0.727], ["Tm", 0.5538, 0.6966, 0.9873], ["Zn", 0.9264, 0.9001, 0.3564], ["Tm", 0.4694, 0.1488, 0.3449], ["O", 0.0494, 0.2158, 0.5424], ["Tm", 0.582, 0.0123, 0.0295], ["O", 0.6435, 0.1501, 0.8883], ["N", 0.9467, 0.49, 0.1426], ["Zn", 0.8309, 0.6029, 0.1394], ["O", 0.5047, 0.5216, 0.9653], ["O", 0.3393, 0.1557, 0.4863], ["Zn", 0.3629, 0.1631, 0.1348], ["Zn", 0.1412, 0.6998, 0.8772], ["Tm", 0.3375, 0.15, 0.8679], ["O", 0.456, 0.8802, 0.6624], ["N", 0.0424, 0.9164, 0.216], ["Tm", 0.9286, 0.0499, 0.1288], ["O", 0.8294, 0.7686, 0.322], ["O", 0.0062, 0.8178, 0.4978]]}, "run_times": ["r²SCAN and HSE06 on the channel's crystal in our DFT code (8 atoms): 8 s on 16 vCPUs (Intel Xeon).", "melt, quench and vibrations of the glass with PET-MAD, 6 runs (115 atoms): 1,995 to 2,146 s each on 4 vCPUs (AMD EPYC).", "r²SCAN relaxation of the glass in our DFT code, 6 runs (115 atoms): 164 to 689 s each on 16 vCPUs (AMD EPYC, Intel Xeon).", "levels of the glass in our DFT code, once with HSE06 and twice with dielectric-dependent PBE0, 6 runs (115 atoms): 320 to 669 s each on 16 vCPUs (AMD EPYC, Intel Xeon).", "melt and quench of the insulator on the channel with PET-MAD, 10 runs (290 atoms): 926 to 1,637 s each on 16 vCPUs (AMD EPYC).", "r²SCAN relaxation of the stack in our DFT code, 10 runs (386 atoms): 389 to 880 s each on 16 vCPUs (AMD EPYC, Intel Xeon)."]}